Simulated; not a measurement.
{"formula": "Ta3Sn", "space_group": "Pm-3n", "property": "surface energy and work function", "of": {"face": "(1 0 0)", "terminations": ["Ta, with Ta2Sn at 1.32 Å beneath it as cut", "Ta2Sn, with Ta at 1.32 Å beneath it as cut"]}, "method": {"name": "r²SCAN on a slab", "program": "dft", "known_error": "In our r²SCAN tests, work functions were 0.2 eV too low on average and up to 0.7 (37 faces of 16 crystals), and five elements' mean surface energies within 21% of measurement; compounds' are untested."}, "notes": ["The surface stress is rough: in our test on one face of a metal, it went from 0.8 to 1.9 N/m with the mesh and the thickness.", "The cut breaks 32.1 Ta–Ta (2.65 to 3.24 Å) and 21.4 Ta–Sn (2.96 Å) bonds per nm², for the two new faces together.", "The slab's two sides differ, so its energy and stress are their means, and any pair of numbers is in the order of the terminations.", "The slab is bare and stoichiometric. A learned potential (PET-OMat) chose its cut and starting positions, from which r²SCAN relaxed it, with its middle held. A reconstruction may have been missed, and no other thickness was tried.", "The values leave out spin–orbit coupling."], "structure": {"cell": {"a": 5.293}, "sites": [["Ta", "6c", 0.25, 0, 0.5], ["Sn", "2a", 0, 0, 0]], "relaxed_in": "r²SCAN", "starting_structure": "a measured one from the Crystallography Open Database", "slab": {"atoms": 24, "thickness_A": 15.9, "surface_cell": {"a": 5.29, "b": 5.29, "gamma": 90.0}}}, "values": {"mean_surface_energy_J_per_m2": 2.33, "work_function_eV": [3.68, 4.22], "mean_tensile_surface_stress_averaged_over_directions_N_per_m": 2.7, "outer_atoms_move_out_from_slab_middle_A": [{"Ta": -0.13}, {"Ta": -0.25, "Sn": 0.16}]}, "ground_state": {"method": "r²SCAN", "program": "dft", "energy_above_hull_meV_per_atom": 0, "magnetic_order": "none"}, "notes_on_the_results": {"notes": ["Another cut of this face gives 2.26 J/m²."]}, "run_times": {"this_property": ["The learned potential PET-OMat, first guess at the structure, which DFT may not use (8 atoms): 10 s on 4 vCPUs (AMD EPYC).", "The learned potential PET-OMat, screening and relaxations of candidate slabs, 3 runs (at most 112 atoms): from 38 s (1 face) to 2.2 min (8 faces) on 16 vCPUs, summing to 4.0 min.", "r²SCAN relaxation in a fixed cell, 5 runs (cell with vacuum): from 1.8 min (24 atoms, 35 k-points, 5 steps) to 5.5 min (48 atoms, 25 k-points, 5 steps) on 16 vCPUs (AMD EPYC), summing to 18 min.", "r²SCAN single point, 6 runs: from 17 s (16 atoms, 832 k-points) to 1.8 min (48 atoms, 64 k-points, cell with vacuum) on 16 vCPUs, summing to 6.5 min.", "r²SCAN single point, 3 runs (8 atoms): from 32 s (1,573 k-points) to 2.4 min (1,440 k-points) on 4 vCPUs (Intel Xeon), summing to 4.2 min.", "Together these used 7.8 vCPU-hours.", "These runs were for 5 cuts of its faces together."]}}